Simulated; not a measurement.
{"formula": "SrCaMgSbAs", "space_group": "Cmc2_1", "property": "electric field gradients and quadrupole couplings", "method": {"name": "r²SCAN+rVV10", "program": "dft", "known_error": "In our tests on 74 crystals, 83 quadrupole couplings of various elements lay typically 10% from the measured ones, and within 25% four times in five, though small ones can be far off."}, "notes": ["The gradients are for atoms at rest. Vzz is the tensor's principal value of largest size. A coupling is the size of eQVzz/h, for the isotope's tabulated quadrupole moment Q (Stone, IAEA, INDC(NDS)-0833, 2021).", "Spin–orbit coupling is left out, which can move the gradients at and beside Sb. In our tests it moved some heavy elements' by next to nothing, and Bi's in Bi₂Se₃ by over half.", "The remaining notes are on the crystal's structure and ground state.", "Without spin–orbit coupling, a narrow gap in r²SCAN+rVV10 of a compound of Sb, Te, Hg or Tl can be too wide as well as too narrow."], "values": {"sites": {"Sr": {"Vzz_1e21_V_per_m2": 1.97, "asymmetry": 0.56, "isotope": "87Sr", "quadrupole_coupling_size_MHz": 14.5, "highest_NQR_line_MHz": 2.35}, "Ca": {"Vzz_1e21_V_per_m2": 1.58, "asymmetry": 0.57, "isotope": "43Ca", "quadrupole_coupling_size_MHz": 1.56, "highest_NQR_line_MHz": 0.323}, "Mg": {"Vzz_1e21_V_per_m2": 0.89, "asymmetry": 0.33, "isotope": "25Mg", "quadrupole_coupling_size_MHz": 4.29, "highest_NQR_line_MHz": 1.26}, "Sb": {"Vzz_1e21_V_per_m2": 7.97, "asymmetry": 0.48, "isotope": "121Sb", "quadrupole_coupling_size_MHz": 105, "highest_NQR_line_MHz": 30.1}, "As": {"Vzz_1e21_V_per_m2": 4.84, "asymmetry": 0.49, "Vzz_axis": "at 44° to its shortest bond (to Mg)", "isotope": "75As", "quadrupole_coupling_size_MHz": 36.4, "highest_NQR_line_MHz": 18.9}}}, "structure": {"cell": {"a": 4.539, "b": 17.746, "c": 7.073}, "sites": [["Sr", "4a", 0, 0.1913, 0], ["Ca", "4a", 0, 0.0207, 0.2808], ["Mg", "4a", 0, 0.4074, 0.1216], ["Sb", "4a", 0, 0.1713, 0.5107], ["As", "4a", 0, 0.4444, 0.4954]], "relaxed_in": "r²SCAN+rVV10", "starting_structure": "a calculated one from the Open Quantum Materials Database"}, "ground_state": {"method": "r²SCAN+rVV10", "program": "dft", "energy_above_hull_meV_per_atom": 0, "magnetic_order": "none"}, "notes_on_the_results": {"notes": ["By Löwdin's projections, As's p orbital along the axis of Vzz holds 1.47 electrons, and the two across it 1.48 each on average. These counts move charge from anions to cations, so they compare only between sites with like neighbours, and to about 0.03 electron. In our tests an imbalance of under 0.2 electron followed the gradient poorly."]}, "run_times": {"this_property": ["r²SCAN+rVV10 single point with electric field gradients (10 atoms, 160 k-points): 28 s on 4 vCPUs (AMD EPYC).", "r²SCAN+rVV10 single point (10 atoms, 160 k-points): 37 s on 4 vCPUs (AMD EPYC).", "Together these used 4.3 vCPU-minutes."]}}